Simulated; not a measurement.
{"formula": "La2CoPtN", "space_group": "P4/mmm", "property": "altermagnetism and spin splitting", "method": {"name": "r²SCAN", "program": "dft", "known_error": "Its classing of a given order agreed with a second analysis for all 137 antiferromagnets in our tests, so it is as sure as the calculated order and structure."}, "notes": ["The values leave out spin–orbit coupling.", "The remaining notes are on the crystal's structure and ground state.", "r²SCAN can give a metal moments that are too large, or that the real one lacks, and can choose the wrong order.", "r²SCAN puts the magnetic metals Cr, Fe and Co too low in energy beside many of their compounds, so this crystal's energy above the hull may be too high."], "structure": {"cell": {"a": 5.198, "c": 3.655}, "sites": [["La", "2e", 0, 0.5, 0.5], ["Co", "1a", 0, 0, 0], ["Pt", "1c", 0.5, 0.5, 0], ["N", "1b", 0, 0, 0.5]], "relaxed_in": "r²SCAN", "starting_structure": "a calculated one from the Alexandria database"}, "values": {"is_altermagnet": false, "largest_spin_moment_within_a_sphere_μB": 1.46}, "ground_state": {"method": "r²SCAN", "program": "dft", "energy_above_hull_meV_per_atom": 135, "magnetic_order": "antiferromagnetic"}, "notes_on_the_results": {"notes": ["In the calculated order, spins are parallel out to 3.66 Å, and opposed in half of the Co–Co pairs at 5.20 Å and in half at 6.35 Å. The real crystal's pattern can be another.", "It isn't an altermagnet, since a translation takes one spin's atoms to the other's, which makes the two spins' bands the same at every k-point. None of the orders that were searched is one."]}}